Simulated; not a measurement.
{"formula": "Au2SbSe", "space_group": "R-3m", "property": "optical response and colour of a metal", "method": {"name": "r²SCAN", "program": "dft", "known_error": "In our tests on 21 metals, its reflectance near 633 nm missed the measured one by 4 percentage points in the median, but by 19 to 28 in copper, TiN and AuAl₂, and in an earlier test by 38 in VN."}, "notes": ["The spectrum is that of independent particles, without local fields or spin–orbit coupling. The free electrons' damping isn't calculated, but taken as 0.1 eV. The transitions between bands are smeared by 0.1 eV, and their lifetimes, which would smooth peaks and dips, are left out.", "A reflectance is a flat surface's at normal incidence, and the colour is that of its mirror reflection in daylight. They and ε are means over polarisations. The film is free-standing and has that mean ε, and the sunlight is AM1.5G. The sphere is far smaller than the wavelength, and a value for a range is a mean over photon energy.", "r²SCAN puts the filled d bands of Au too high, so any transitions from them begin too low, in a true metal by some tenths of an eV.", "The lowest plasmon is taken as the first energy at which ε₁ rises through zero with an ε₂ under 2, or under 5 if that zero is sharp. The strongest peak of energy loss can lie far higher."], "structure": {"cell": {"a": 3.912, "c": 19.676}, "sites": [["Au", "6c", 0, 0, 0.2485], ["Sb", "3a", 0, 0, 0], ["Se", "3b", 0, 0, 0.5]], "relaxed_in": "r²SCAN", "starting_structure": "a calculated one from the Alexandria database"}, "values": {"unscreened_plasma_energy_of_free_electrons_eV": 6.96, "least_unscreened_plasma_energy_over_polarisations_eV": 6.54, "polarisation_of_plasmon_and_onset": "none, as they are those of the mean ε", "lowest_plasmon_eV": 7.76, "interband_onset_eV": null, "reflectance_percent": {"450 nm": 64, "550 nm": 68, "633 nm": 68, "650 nm": 69}, "permittivity_at_633_nm": {"ε1": -12, "ε2": 20}, "interband_ε2": {"0.5 eV": 75, "0.75 eV": 56, "1 eV": 58, "1.25 eV": 36, "1.5 eV": 24, "2 eV": 20, "3 eV": 12, "5 eV": 4.9}, "plasmonic_quality_−ε1/ε2_at_633_nm": 0.61, "colour_CIELAB": {"L*": 86, "a*": -2, "b*": 2, "C*": 3}, "sunlight_absorbed_by_an_opaque_piece_percent": 26, "daylight_through_a_10_nm_film_percent": 19, "width_of_hyperbolic_range_eV": 0.0, "absorption_of_a_small_sphere_in_water_um2_per_um3": {"400 to 700 nm": 14, "700 to 1350 nm": 2.8}, "mean_interband_ε2_from_800_to_2500_nm": 48}, "ground_state": {"method": "r²SCAN", "program": "dft", "energy_above_hull_meV_per_atom": 114, "magnetic_order": "none"}, "notes_on_the_results": {"notes": ["The free electrons' plasma energy is 6.96 eV (7.2 across c and 6.5 along c). With the transitions between bands, the lowest plasmon lies at 7.76 eV, where the mean ε₁ rises through zero and ε₂, with the free electrons' part, is 1.8. By axis, the lowest plasmons are: 7.66 eV across c and none under 8 eV along c.", "The mean ε₂ of the transitions between bands is already over 1 at 0.3 eV, the lowest energy that is looked at, so no onset is given. A clear window, in which it stays under 1 just above the plasmon, is looked for only where the plasmon lies under 5 eV.", "At 633 nm, depending on the polarisation, it reflects 69% across c and 65% along c, a contrast of 4 points.", "The absorption of a small sphere of it in water has no strong, clear peak between 0.5 and 5 eV, but rises to 105 μm² per μm³ by 5 eV. The sphere's plasmon needs ε₁ near −3.5 and a small ε₂.", "From 7.66 eV to 8 eV, the highest that is looked at, ε₁ is negative for one polarisation and positive for another. But to count as hyperbolic it has to be larger in size than ε₂ in both, and no such range is 0.05 eV wide. Within that stretch it comes nearest at 7.83 eV, where ε is 0.25 + 1.8i across c and −0.25 + 1.9i along c."]}, "run_times": {"this_property": ["r²SCAN single point with independent-particle optics (4 atoms, 864 k-points, 62 bands, k·p interpolation between the k-points): 50 s on 4 vCPUs (Intel Xeon)."]}}